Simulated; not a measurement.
{"formula": "BiNiPtO6", "space_group": "P4_2nm", "property": "band gap", "method": {"name": "HSE06, without phonons or spin–orbit coupling", "program": "dft", "known_error": "In our tests on 44 magnetic insulators of 3d metals, HSE06 missed the measured gap, mostly an edge of absorption, by 0.7 eV on average, and was usually too wide."}, "notes": ["Whether the gap is direct is judged in the zone of the magnetic cell, which is twice as large as the crystal's primitive cell and folds its bands.", "Spin–orbit coupling, which is left out, may narrow or close this gap.", "In our tests on 266 insulators with bismuth, it took 0.45 eV off the gap in the median, and up to 1.7.", "The remaining notes are on the crystal's structure and ground state.", "r²SCAN+U can choose the wrong magnetic order, or give one to a crystal that really has none."], "caution": "Some of these results are doubtful; see the notes after them.", "structure": {"cell": {"a": 4.673, "c": 9.587}, "sites": [["Bi", "2a", 0, 0, 0], ["Ni", "2a", 0, 0, 0.3327], ["Pt", "2a", 0, 0, 0.6681], ["O", "4c", 0.182, 0.182, 0.5031], ["O", "4c", 0.195, 0.195, 0.8241], ["O", "4c", 0.2052, 0.2052, 0.1737]], "relaxed_in": "r²SCAN+U (U = 2.4 eV on Ni)", "starting_structure": "a calculated one from the Alexandria database"}, "values": {"band_gap_eV": 0.93, "gap_type": "indirect", "least_direct_gap_eV": 0.98, "band_gap_with_spin_orbit_eV": null, "sizes_of_the_largest_moments_within_atomic_spheres_μB": {"Ni": 1.72, "Pt": 0.33, "O": 0.21}}, "ground_state": {"method": "r²SCAN+U", "program": "dft", "energy_above_hull_meV_per_atom": 62, "band_gap_eV": 0.06, "band_gap_with_spin_orbit_eV": 0.06, "magnetic_order": "antiferromagnetic"}, "notes_on_the_results": {"notes": ["HSE06 can hold up moments and open a false gap in a compound of a 4d or 5d metal that is really a metal, as many ruthenates and molybdates are.", "HSE06 with spin–orbit coupling isn't set up here for magnets. The change that the coupling makes in r²SCAN+U would leave a gap of 0.93 eV, but what it does to this partly filled shell there needn't hold in HSE06.", "The remaining notes are on the crystal's structure and ground state.", "The ground state's band edges weren't searched for again with spin–orbit coupling, so its gap with that may be too wide."]}, "run_times": {"this_property": ["HSE06 single point with band energies, 5 runs (36 atoms, 32 k-points, spin-polarised): from 95 s (bands at 5 k-points) to 3.5 min (bands at 14 k-points) on 32 vCPUs (AMD EPYC), summing to 13 min.", "PBEsol+U single point, 6 runs (36 atoms, 9 k-points, spin-polarised): 21 to 33 s each on 4 vCPUs (AMD EPYC), summing to 2.7 min.", "PBEsol+U search for the lowest filling of the orbitals (36 atoms, 9 k-points, spin-polarised, light settings): 62 s on 4 vCPUs (AMD EPYC).", "Together these used 6.9 vCPU-hours."]}}